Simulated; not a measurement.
{"formula": "Na4Al3Si3O12I", "space_group": "P-43n", "property": "phonon spectrum", "method": {"name": "harmonic phonons by finite displacements in r²SCAN", "program": "The DFT code for the forces and phonopy 4.13 for the interpolation, with our own scripts for the force constants and sums", "known_error": "In our tests of r²SCAN on insulators without moments, the highest optical frequency at Γ, without any longitudinal shift, was typically 1.3% from the measured one (91 crystals) and the entropy at 298 K 1.2% (62), with nine in ten within about 6 and 4%, but one soft polar mode was 30% too low."}, "notes": ["The force constants are from frozen waves at 4 distinct wavevectors, on a superlattice that is at least 18 Å across.", "The LO–TO splitting is from Born charges and ε∞ found by perturbation theory with r²SCAN.", "The sums over the modes are given whether or not the crystal survives to each temperature, and leave out anharmonicity and thermal expansion.", "An instability between the calculated wavevectors could be missed, as could a weak one to a uniform strain.", "The Debye temperature is that of a Debye spectrum with the same mean frequency, and can lie far from the usual one, which rests on the sound waves.", "The dispersion's lines are in the reciprocal axes of the conventional cell, and run from Γ up to the wave that doubles the primitive cell. A point with * is interpolated, which is least sure for the lowest branches, and can make a real mode imaginary. At ζ = 0 the longitudinal modes have their shift for that direction. Only the lowest and the highest modes are listed, and … stands for the rest.", "The values leave out spin–orbit coupling.", "The remaining notes are on the crystal's structure and ground state.", "The gap in r²SCAN is typically 20 to 30% too narrow, by our tests.", "With spin–orbit coupling a gap in r²SCAN is usually too narrow, so it needn't be nearer the real one than the gap without."], "caution": "The crystal's structure or ground state is in some doubt; see the notes after the results.", "values": {"has_imaginary_modes": false, "highest_frequency_cm-1": 1096, "optical_frequencies_at_gamma_cm-1": [39, 39, 39, 55, 55, 55, 82, 82, 82, 99, 99, 99, 108, 108, 108, 136, 136, 136, 137, 140, 140, 140, 143, 143, 151, 151, 151, 161, 161, 161, 174, 174, 174, 176, 180, 180, 203, 203, 203, 208, 208, 208, 220, 234, 234, 234, 238, 241, 241, 241, 245, 245, 259, 259, 259, 281, 281, 281, 293, 293, 293, 301, 301, 338, 338, 338, 361, 370, 370, 370, 401, 401, 403, 403, 403, 404, 404, 404, 424, 424, 424, 447, 454, 454, 454, 458, 458, 487, 487, 500, 558, 558, 558, 594, 594, 622, 622, 622, 665, 665, 665, 684, 706, 706, 706, 727, 727, 727, 729, 729, 729, 967, 979, 979, 979, 989, 989, 989, 1002, 1002, 1002, 1004, 1004, 1004, 1004, 1029, 1029, 1040, 1040, 1040, 1071, 1071, 1094, 1094, 1094], "frequencies_at_zone_boundary_cm-1": {"M": [28, 31, 43, 43, 45, 47, 65, 65, 71, 71, 82, 85, 101, 101, 107, 109, 113, 113, 129, 129, 138, 142, 143, 143, 143, 151, 154, 154, 155, 157, 157, 158, 165, 168, 176, 176, 177, 180, 180, 183, 184, 188, 188, 195, 212, 212, 219, 226, 226, 233, 233, 250, 251, 257, 257, 260, 266, 266, 276, 278, 294, 294, 302, 313, 313, 323, 327, 342, 350, 355, 355, 359, 368, 369, 371, 371, 392, 392, 404, 423, 423, 436, 436, 437, 437, 466, 469, 479, 479, 481, 483, 490, 518, 518, 545, 562, 574, 610, 623, 623, 635, 664, 670, 675, 686, 686, 696, 704, 715, 715, 735, 735, 748, 748, 972, 977, 978, 978, 979, 989, 1002, 1002, 1004, 1004, 1004, 1004, 1020, 1021, 1031, 1031, 1038, 1040, 1062, 1076, 1086, 1093, 1093, 1094], "X": [41, 41, 42, 42, 42, 42, 78, 78, 80, 80, 98, 98, 102, 102, 103, 103, 104, 104, 110, 110, 129, 129, 137, 137, 149, 149, 150, 150, 153, 153, 162, 162, 173, 173, 176, 176, 178, 178, 183, 183, 190, 190, 192, 192, 212, 212, 226, 226, 235, 235, 239, 239, 251, 251, 262, 262, 273, 273, 291, 291, 291, 291, 292, 292, 303, 303, 335, 335, 344, 344, 364, 364, 370, 370, 388, 388, 413, 413, 414, 414, 428, 428, 428, 428, 452, 452, 455, 455, 481, 481, 491, 491, 496, 496, 572, 572, 609, 609, 610, 610, 647, 647, 667, 667, 695, 695, 701, 701, 730, 730, 730, 730, 732, 732, 973, 973, 979, 979, 989, 989, 1002, 1002, 1003, 1003, 1003, 1003, 1016, 1016, 1035, 1035, 1040, 1040, 1067, 1067, 1090, 1090, 1094, 1094], "R": [41, 41, 41, 41, 41, 41, 64, 64, 64, 64, 117, 117, 117, 117, 117, 117, 128, 128, 128, 128, 128, 128, 137, 137, 148, 148, 148, 148, 159, 159, 161, 161, 161, 161, 161, 161, 171, 171, 171, 171, 171, 171, 214, 214, 214, 214, 214, 214, 225, 225, 225, 225, 257, 257, 257, 257, 257, 257, 294, 294, 311, 311, 311, 311, 311, 311, 359, 359, 359, 359, 359, 359, 368, 368, 373, 373, 373, 373, 373, 373, 436, 436, 436, 436, 475, 475, 475, 475, 475, 475, 514, 514, 514, 514, 514, 514, 622, 622, 622, 622, 622, 622, 691, 691, 691, 691, 691, 691, 716, 716, 716, 716, 765, 765, 978, 978, 978, 978, 978, 978, 1003, 1003, 1003, 1003, 1007, 1007, 1029, 1029, 1029, 1029, 1029, 1029, 1084, 1084, 1084, 1084, 1084, 1084]}, "dispersion_cm-1": {"(ζ, 0, 0)": {"ζ = 0": [0, 0, 0, 39, 39, 39, 55, 55, 57, 81, 81, 81, 99, 99, 106, 108, 108, 108, 136, 136, 136, 137, 140, 140, 140, 143, 143, 151, 151, 155, "…", 1029, 1029, 1040, 1040, 1040, 1071, 1071, 1074, 1094, 1094, 1094], "ζ = 1/4*": [31, 31, 39, 40, 40, 45, 58, 58, 63, 88, 88, 89, 101, 101, 105, 107, 107, 107, 123, 123, 125, 129, "…", 1067, 1070, 1082, 1094, 1094, 1094], "ζ = 1/2": [41, 41, 41, 41, 42, 42, 78, 78, 80, 80, 98, 98, 102, 102, 103, 103, 104, 104, 110, 110, 129, 129, 137, 137, 149, 149, 150, 150, 153, 153, "…", 1035, 1035, 1040, 1040, 1067, 1067, 1090, 1090, 1094, 1094]}, "(ζ, ζ, 0)": {"ζ = 0": [0, 0, 0, 39, 39, 39, 55, 55, 57, 81, 81, 81, 99, 99, 106, 108, 108, 108, 136, 136, 136, 137, 140, 140, 140, 143, 143, 151, 151, 155, "…", 1029, 1029, 1040, 1040, 1040, 1071, 1071, 1074, 1094, 1094, 1094], "ζ = 1/4*": [35, 35, 36, 41, 43, 44, 58, 61, 80, 87, 88, 91, 93, 104, 105, "…", 1076, 1078, 1092, 1094, 1095], "ζ = 1/2": [28, 31, 43, 43, 45, 47, 65, 65, 71, 71, 82, 85, 101, 101, 107, 109, 113, 113, 129, 129, 138, "…", 1062, 1076, 1086, 1093, 1093, 1094]}, "(ζ, ζ, ζ)": {"ζ = 0": [0, 0, 0, 39, 39, 39, 55, 55, 57, 81, 81, 81, 99, 99, 106, 108, 108, 108, 136, 136, 136, 137, 140, 140, 140, 143, 143, 151, 151, 155, "…", 1029, 1029, 1040, 1040, 1040, 1071, 1071, 1074, 1094, 1094, 1094], "ζ = 1/4*": [36, 36, 40, 40, 41, 45, 61, 61, 83, 83, 86, 86, 98, 104, 104, 114, 116, 118, 118, 122, 123, 139, 139, 139, "…", 1039, 1074, 1074, 1075, 1091, 1091, 1095], "ζ = 1/2": [41, 41, 41, 41, 41, 41, 64, 64, 64, 64, 117, 117, 117, 117, 117, 117, 128, 128, 128, 128, 128, 128, 137, 137, 148, 148, 148, 148, 159, 159, 161, 161, 161, 161, 161, 161, 171, 171, 171, 171, 171, 171, 214, 214, 214, 214, 214, 214, 225, 225, 225, 225, 257, 257, 257, 257, 257, 257, 294, 294, 311, 311, 311, 311, 311, 311, 359, 359, 359, 359, 359, 359, "…", 978, 978, 978, 978, 978, 978, 1003, 1003, 1003, 1003, 1007, 1007, 1029, 1029, 1029, 1029, 1029, 1029, 1084, 1084, 1084, 1084, 1084, 1084]}}, "density_of_states": {"bin_width_cm-1": 100, "percent_of_modes": [9, 22, 14, 11, 11, 3, 7, 5, 0, 4, 13]}, "mean_frequency_cm-1": 442, "mean_frequency_by_element_cm-1": {"Na": 173, "Al": 499, "Si": 604, "O": 509, "I": 52}, "debye_temperature_of_the_mean_frequency_K": 847, "widest_gap_cm-1": 202, "branch_groups": [{"branches": 6, "range_cm-1": [0, 47], "kinetic_energy_percent": {"I": 82, "Na": 10}}, {"branches": 108, "range_cm-1": [55, 765], "kinetic_energy_percent": {"O": 50, "Na": 22, "Al": 16, "Si": 12}}, {"branches": 6, "range_cm-1": [967, 989], "kinetic_energy_percent": {"O": 71, "Si": 26}}, {"branches": 12, "range_cm-1": [1002, 1040], "kinetic_energy_percent": {"O": 80, "Si": 14}}, {"branches": 6, "range_cm-1": [1062, 1096], "kinetic_energy_percent": {"O": 70, "Si": 28}}], "zero_point_energy_meV_per_atom": 82.2, "vibrational_free_energy_meV_per_atom": {"50 K": 82, "100 K": 80, "200 K": 70, "298 K": 53, "600 K": -31, "1000 K": -195}, "vibrational_entropy_J_per_K_mol_atoms": {"50 K": 2.0, "100 K": 5.8, "200 K": 13.2, "298 K": 19.4, "600 K": 33.3, "1000 K": 45.0}, "isochoric_heat_capacity_J_per_K_mol_atoms": {"50 K": 3.4, "100 K": 7.9, "200 K": 13.7, "298 K": 17.2, "600 K": 22.0, "1000 K": 23.7}, "isochoric_specific_heat_at_298_K_J_per_g_K": 0.687, "mean_on_site_force_constant_N_per_m": {"Na": 46, "Al": 490, "Si": 776, "O": 349, "I": 27}, "rms_displacement_along_one_axis_at_298_K_Å": {"Na": 0.141, "Al": 0.079, "Si": 0.076, "O": 0.106, "I": 0.176}, "rms_displacement_along_one_axis_at_0_K_Å": {"Na": 0.071, "Al": 0.045, "Si": 0.042, "O": 0.061, "I": 0.055}}, "structure": {"cell": {"a": 9.005}, "sites": [["Na", "8e", 0.199, 0.199, 0.199], ["Al", "6c", 0.25, 0.5, 0], ["Si", "6d", 0.25, 0, 0.5], ["O", "24i", 0.0522, 0.3584, 0.6514], ["I", "2a", 0, 0, 0]], "relaxed_in": "r²SCAN", "starting_structure": "a measured one from the Crystallography Open Database"}, "ground_state": {"method": "r²SCAN", "program": "dft", "energy_above_hull_meV_per_atom": 0, "magnetic_order": "none"}, "notes_on_the_results": {"notes": ["The optical frequencies at Γ are without the shift of the longitudinal modes, which takes none above the highest.", "The zone's boundary is listed only where a wave doubles the cell. The softest mode there has 73% of its kinetic energy on I and 14% on Na. I moves furthest.", "The remaining notes are on the crystal's structure and ground state.", "The ground state's band edges weren't searched for again with spin–orbit coupling, so its gap with that may be too wide."]}, "run_times": {"this_property": ["r²SCAN single point (46 atoms, 16 k-points): 28 s on 4 vCPUs (AMD EPYC).", "r²SCAN single point, 56 runs: from 16 s (46 atoms, 16 k-points) to 40 s (92 atoms, 8 k-points) on 16 vCPUs, summing to 27 min.", "r²SCAN DFPT permittivity and Born charges with their ground state (46 atoms, 3×3×3 k-mesh, further k-points of its own for the field's response): 37 s on 16 vCPUs (AMD EPYC).", "phonopy, phonon spectrum and thermal properties from given force constants (46 atoms): 9 s on 4 vCPUs (Intel Xeon).", "phonopy, phonon density of states from given force constants (46 atoms): 2 s on 4 vCPUs (Intel Xeon).", "phonopy, phonon dispersion from given force constants (46 atoms): 3 s on 4 vCPUs (Intel Xeon).", "Together these used 7.3 vCPU-hours."]}}